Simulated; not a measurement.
{"formula": "CuScSb2S5", "space_group": "Cmc2_1", "property": "point defect", "of": {"defect": "Sb vacancy", "site": ["Sb", "4a", 0, 0.3491, 0.7845]}, "method": {"name": "r²SCAN+rVV10 supercell at one k-point, searched from several starting structures in PBEsol, corrected for its size, and set against HSE06's band edges", "program": "VASP 6.6.1, with our DFT code for the band edges and the permittivity, and pydefect 0.10.1 for the correction"}, "notes": ["Charges from +3 to −3 were calculated, in a supercell of 54 atoms whose images lie 10.6 Å apart. There, at one mean-value k-point, away from Γ, VASP relaxed 35 defect structures with PBEsol, and then, with r²SCAN+rVV10, the best at each charge that the defect held. A relaxation stops, often at its first step in the second functional, once it is predicted to gain under 4 meV more in the first or 8 meV in the second, and that gain is counted. One that runs out of steps may have up to 50 meV left. The size correction (after Kumagai and Oba) uses a static permittivity of 13 to 40 by axis. Of two sites it is on the one that is lowest at a charge of −3, by 0.32 eV in PBEsol. Its other charges were started only there, and on another site its levels may differ.", "At a charge of −1 or above, the vacancy's holes can bond the anions around it in many ways. So further starting structures brought those anions together, or moved one towards the empty site. The most promising new structures, if any, were also relaxed in r²SCAN+rVV10, and count where it finds them clearly lower. A still lower one isn't ruled out.", "The remaining notes are on the crystal's structure and ground state.", "r²SCAN+rVV10 puts Cu's and Ag's filled d levels too high, so such a compound's gap is typically 0.6 to 1.1 eV too narrow, and can close."], "caution": "Some of these results are doubtful; see the notes after them.", "values": {"host_band_gap_eV": 1.58, "stable_charges": [1, -1, -3], "further_charges_may_be_stable": true, "transition_levels": [{"charges": "+1/-1", "above_valence_band_eV": 0.31, "below_conduction_band_eV": 1.27}, {"charges": "-1/-3", "above_valence_band_eV": 0.68, "below_conduction_band_eV": 0.9}], "formation_energy_with_fermi_level_at_valence_band_top_eV": {"+1": 2.03, "-1": 2.65, "-3": 4.0}, "formation_energy_with_fermi_level_in_mid_gap_eV": 1.63, "growth_for_these_energies": {"favours_the_defect": "most", "chemical_potentials_from_elements_at_0_K_eV": {"Sb": 0.0}, "in_equilibrium_with": ["the phases into which the crystal would decompose, in its place", "elemental Sb"]}}, "structure": {"cell": {"a": 3.777, "b": 17.925, "c": 11.718}, "sites": [["Cu", "4a", 0, 0.0737, 0], ["Sc", "4a", 0, 0.2997, 0.4495], ["Sb", "4a", 0, 0.3491, 0.7845], ["Sb", "4a", 0, 0.4123, 0.1866], ["S", "4a", 0, 0.0058, 0.163], ["S", "4a", 0, 0.1524, 0.4346], ["S", "4a", 0, 0.189, 0.0922], ["S", "4a", 0, 0.2115, 0.795], ["S", "4a", 0, 0.4412, 0.395]], "relaxed_in": "r²SCAN+rVV10", "starting_structure": "a calculated one from the Alexandria database"}, "ground_state": {"method": "r²SCAN+rVV10", "program": "our DFT code", "energy_above_hull_meV_per_atom": 16, "magnetic_order": "none"}, "notes_on_the_results": {"notes": ["Aligned by the mean electrostatic potential, HSE06's valence-band top lies 0.50 eV below r²SCAN+rVV10's, and its conduction-band bottom 0.12 eV above r²SCAN+rVV10's, whose gap is 0.97 eV with the supercell's settings. These values leave out spin–orbit coupling, which narrows the ground state's gap by 0.02 eV. Unless it is said below, a deep level stays put while those edges move, so its depth changes by that edge's shift.", "The level (+1/−1) is where those two charges cross, but the charge 0 may be stable between them, since its hole might trap itself in so polar a crystal, and no distortion that would trap it was calculated. The charge of +1 may not be stable at all, since the state at a charge of 0 may lie lower. The level (−1/−3) takes more than one electron at once (negative U), and there the charge −2 lies 0.37 eV higher with its hole self-trapped (and its self-interaction taken out).", "At a charge of −3, its 3 nearest S (at first 2.47 to 2.58 Å away) move about 0.15 Å outwards. At a charge of −1, its 3 nearest S (at first 2.47 to 2.58 Å away) move by up to 0.4 Å outwards and 0.7 Å inwards, and two S have formed a bond of 2.09 Å. At a charge of +1, one S atom nearby moves 2.1 Å, into the empty site, and then has 2 S at 2.08 Å.", "These energies put the crystal 16 meV per atom above its competing phases of other formulas, which is within the functional's error, so it is taken as level with them, which narrows the chemical potentials' range or fixes them.", "The following capture's numbers are only for information, and aren't settled, since one of its two states is never stable. At a charge of −2 the defect can capture an electron from the conduction-band bottom, which frees 1.28 eV. The atoms then move, by 5.4 amu^½ Å in mass-weighted distance, and give 0.61 eV to phonons, so the emission peaks at 0.66 eV. Of that relaxation, 0.07 eV is the correction for the cell's size, mostly for the ions' polarisation beyond it. The motion and its forces are only those within the cell. By the forces that set off that motion, the phonons' mean energy is 16 meV, and so the Huang–Rhys factor is 38. That makes the band 0.23 eV wide at half its height in the cold, and 0.43 eV at 300 K. The two states' parabolas cross 0.18 eV up, which is the classical barrier to capture without light. Any error in HSE06's gap passes into these energies. This capture is at the level (−2/−3), 0.30 eV above the valence-band top and 1.28 eV below the conduction-band bottom. That isn't among the levels above, since the state at a charge of −2 misses being stable by 0.37 eV where it comes nearest. In that state the hole traps itself. 43% of its orbital is on one Cu, with 20% on one S nearby. The Cu's 4 bonds to S, of 2.26 to 2.33 Å, change by between −0.03 and +0.29 Å. The Cu moves 0.43 Å relative to those neighbours. Of the atoms that hold it, one Cu and one S close from 3.41 to 2.62 Å.", "These further numbers aren't settled. By r²SCAN+rVV10's own states, at +2, +1, 0, −1 and −3, without the trapped one, (0/−1) lies 0.45 eV inside the valence band.", "With the Fermi level at the valence-band top, the formation energy is 3.70 eV at a charge of −2. By these runs that charge is never stable.", "With the Fermi level less than 0.24 eV below the conduction-band bottom its energy is below zero, so it would form until it had pushed the Fermi level back.", "The size correction reaches 1.6 eV, so the energy at a charge of −3 is less sure. Only the nearest neighbours are listed, so longer bonds may be left out."], "on_the_method": {"known_error": "This sort of defect wasn't checked systematically, but donors' levels deeper than 0.1 eV were 0.4 eV from measured ones on average, and anion vacancies' 0.6 eV; formation energies were 0.5 eV off for Schottky and Frenkel pairs, nearly all in halides, and a like calculation of neutral oxygen vacancies was 0.8 eV off."}}, "run_times": {"this_property": ["Our DFT code, r²SCAN single point, 2 runs (18 atoms): 16 s (24 k-points) and 47 s (120 k-points) on 4 vCPUs (AMD EPYC).", "Our DFT code, r²SCAN single point with band energies, 2 runs (18 atoms, 81 k-points): 16 s (bands at 16 k-points) and 26 s (bands at 86 k-points) on 16 vCPUs (AMD EPYC).", "Our DFT code, HSE06 single point with band energies (18 atoms, 60 k-points, bands at 2 k-points): 2.4 min on 32 vCPUs (Intel Xeon).", "Our DFT code, r²SCAN single point with band energies (18 atoms, 81 k-points, bands at 4 k-points): 25 s on 4 vCPUs (Intel Xeon).", "Our DFT code, r²SCAN DFPT Γ-point phonons, permittivity and Born charges with their ground state (18 atoms, 81 k-points, further k-points of its own for the field's response): 2.3 min on 16 vCPUs (Intel Xeon).", "pydefect, finite-size charge corrections, 40 runs: 2 to 4 s each on 4 vCPUs, summing to 1.7 min.", "Its runs, timed or not, include those on the perfect crystal, and any on an element, but not those behind its hull of competing phases."]}}